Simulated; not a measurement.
{"material": "amorphous Sb₄₈Si₁₅Te₃₇", "family": "selector and phase-change alloys", "design": {"base": "Sb", "second": "Si", "second_percent": 15, "third": "Te", "third_percent": 37, "fourth": null, "fourth_percent": 0}, "nominal_atomic_percent": {"Sb": 48.0, "Si": 15.0, "Te": 37.0}, "method": "One cell of this glass, which learned potentials quenched from the melt and DFT then relaxed. One cell's values scatter about the glass's. The melts were cooled under a load, which was chosen to bring six trial glasses near their measured densities. So fast a quench leaves more disorder than a real glass has, and the composition may really crystallise or unmix. VASP then calculated the cells in r²SCAN+rVV10 at one k-point, without spin. A cell counts as relaxed if no force is over 0.15 eV/Å. A learned potential proposes how the ions follow a strain or a field, and directions in which it slides are pinned. That can leave one cell's modulus a fifth too high. The moduli are Voigt's averages, an upper bound. Neighbours are counted within 0.4 Å of the sum of their covalent radii but not across four-membered rings, and their means are over the atoms. The mean bond length averages each kind of bond's median. The formation energy is from the elements' crystals and molecules, whose runs had their own cutoff and k-meshes, with no correction. The electrons' responses are plain r²SCAN's. The spectrum is of independent electrons on a finer mesh, with the empty bands raised by HSE06's shift. Tauc's line is fitted where α is 100,000 to 400,000 per cm. The index is at 1550 nm, from that spectrum alone. The index leaves out the defects' absorption, below the Tauc gap or under 0.25 eV in r²SCAN. A nearly gapless cell's index can be a fifth from the others'.", "check_against_measurements": {"summary": "Against measurements on chalcogenide films and glasses, this method's mean error, and its root-mean-square error in a change, were: density 3% low and 4% (32 cases, and 1 with no value); Young's modulus 14% low and 20% (32 cases); index 7% high and 11% (18 cases); dielectric constant κ 4% high and 24% (8 cases, and 2 with no value); Tauc gap 22% low and 29% (27 cases). Over amorphous materials of all sorts, they were 1% high and 2% for 50 bond lengths, and 1% high and 13% for 53 coordination numbers. Between like materials the Tauc gap did no better than predicting no change. There were too few cases to judge dielectric constant κ. No formation energy or thermal conductivity was compared.", "properties": {"density": {"bar": "met", "least_change_taken_as_resolved": "10%"}, "Young's modulus": {"bar": "missed, with an error in a change of 20%, against a bar of 13% and 44% for predicting no change", "least_change_taken_as_resolved": "22%"}, "refractive index": {"bar": "missed, with an error in a change of 11%, against a bar of 3.5% and 22% for predicting no change", "least_change_taken_as_resolved": "13%"}, "mean bond length": {"bar": "missed, with an error in a change of 2.7% among films, against a bar of 2% and 22% for predicting no change", "least_change_taken_as_resolved": "4%"}, "mean coordination number": {"bar": "missed, with an error in a change of 13% (15% among films), against a bar of 10% and 69% for predicting no change", "least_change_taken_as_resolved": "17%"}}, "failed": {"Tauc gap, between like materials": "an error in a change of 29%, against a bar of 9% and 24% for predicting no change"}}, "atoms_in_the_cell": {"Sb": 48, "Si": 15, "Te": 37}, "density_g_per_cm3": 5.441, "youngs_modulus_gpa": 24.862, "mean_coordination": 2.84, "mean_bond_length_angstrom": 2.767, "formation_energy_ev_per_atom": 0.074, "refractive_index": 4.763, "tauc_gap_ev": 0.725, "bulk_modulus_gpa": 16.98, "shear_modulus_gpa": 9.897, "electronic_dielectric_constant": 17.71, "hse06_gap_between_levels_at_gamma_ev": 0.714, "failures": [], "structure_from_the_learned_potential": {"cubic_cell_side_angstrom": 14.793, "positions_angstrom": {"Sb": [[4.411, 14.531, 5.534], [4.621, 5.164, 8.631], [8.467, 12.083, 0.314], [1.251, 6.318, 2.667], [12.834, 2.089, 6.59], [6.728, 11.98, 11.089], [9.67, 2.089, 3.682], [6.67, 9.853, 9.122], [12.582, 4.553, 5.075], [5.226, 3.63, 11.296], [6.143, 10.071, 0.445], [12.422, 2.162, 10.737], [2.893, 11.245, 7.705], [10.844, 1.225, 14.446], [8.045, 3.814, 1.96], [1.324, 12.286, 4.171], [2.379, 3.393, 11.793], [3.702, 2.474, 4.286], [3.547, 5.738, 5.963], [3.792, 13.281, 2.967], [6.318, 8.071, 3.742], [4.065, 5.437, 2.647], [0.151, 4.809, 0.498], [10.189, 11.591, 12.914], [3.13, 0.8, 13.076], [5.973, 10.966, 3.238], [8.947, 11.369, 3.955], [8.312, 9.005, 5.489], [4.92, 8.173, 6.261], [13.567, 0.811, 0.37], [2.871, 9.997, 4.946], [9.837, 8.353, 13.744], [13.748, 7.139, 14.01], [12.462, 11.069, 14.678], [9.893, 14.268, 1.757], [10.355, 5.543, 1.847], [11.713, 8.888, 7.062], [11.714, 12.674, 8.798], [11.978, 10.758, 4.927], [9.696, 10.674, 8.276], [13.789, 8.858, 3.652], [5.203, 14.038, 9.621], [6.29, 4.992, 13.681], [13.365, 5.794, 11.491], [9.316, 3.998, 6.019], [4.214, 10.841, 11.95], [13.617, 12.406, 6.62], [9.602, 6.838, 9.302]], "Si": [[0.334, 4.952, 4.668], [1.34, 2.93, 5.303], [8.522, 12.126, 6.425], [4.182, 1.847, 0.43], [1.102, 6.497, 6.252], [5.256, 1.027, 11.586], [13.458, 13.652, 11.611], [7.955, 2.891, 7.992], [4.26, 4.193, 0.348], [2.95, 7.125, 13.755], [2.369, 4.866, 13.949], [0.322, 5.416, 8.15], [6.676, 13.843, 14.42], [8.932, 14.398, 6.523], [0.713, 8.767, 5.672]], "Te": [[13.228, 11.312, 10.814], [2.746, 12.827, 10.527], [3.772, 8.046, 1.185], [10.996, 9.23, 1.45], [1.005, 6.612, 10.236], [10.456, 7.325, 5.069], [7.69, 7.603, 0.779], [12.378, 12.96, 2.044], [12.136, 3.309, 2.291], [4.407, 12.743, 14.29], [1.389, 3.07, 7.879], [12.62, 5.224, 8.019], [0.492, 10.552, 1.99], [3.918, 8.923, 9.48], [7.127, 4.883, 4.434], [4.945, 7.104, 12.226], [2.001, 13.956, 6.925], [11.732, 8.013, 10.92], [5.423, 2.623, 7.658], [8.717, 0.586, 8.825], [14.569, 1.052, 4.593], [6.001, 11.791, 6.712], [0.174, 10.062, 7.846], [1.199, 8.766, 13.099], [8.781, 4.113, 10.106], [7.524, 0.647, 12.661], [14.365, 0.348, 9.802], [14.777, 13.465, 13.698], [10.633, 5.519, 13.841], [13.902, 2.797, 13.041], [7.399, 0.566, 4.821], [2.306, 1.282, 2.06], [11.287, 14.569, 5.542], [6.905, 6.457, 7.573], [7.925, 8.077, 11.143], [6.202, 0.7, 1.541], [11.03, 14.482, 11.924]]}}, "structure_relaxed_by_dft": {"cubic_cell_side_angstrom": 14.968, "positions_angstrom": {"Sb": [[4.684, 14.504, 5.65], [4.599, 5.348, 8.774], [8.674, 12.292, 0.381], [1.431, 6.43, 2.622], [13.226, 2.324, 6.745], [6.693, 12.064, 11.188], [9.963, 2.094, 3.83], [6.653, 9.9, 9.229], [12.751, 4.731, 5.099], [5.346, 3.547, 11.435], [6.268, 9.905, 0.348], [12.712, 2.159, 10.822], [2.797, 11.334, 7.993], [11.006, 1.254, 14.504], [8.354, 3.75, 2.043], [1.458, 12.448, 4.207], [2.486, 3.46, 11.935], [3.688, 2.66, 4.258], [3.544, 5.9, 6.113], [3.978, 13.407, 2.979], [6.355, 8.051, 3.75], [4.072, 5.16, 2.785], [0.235, 4.956, 0.466], [10.323, 11.838, 13.064], [3.037, 0.836, 13.221], [6.049, 10.927, 3.112], [8.895, 11.419, 3.827], [8.307, 9.128, 5.498], [5.044, 8.317, 6.304], [13.731, 0.84, 0.294], [2.874, 10.174, 5.207], [9.959, 8.307, 14.108], [14.043, 7.282, 14.1], [12.591, 11.223, 14.78], [10.081, 14.479, 1.656], [10.655, 5.498, 1.958], [11.694, 9.238, 7.218], [11.815, 13.005, 8.71], [12.133, 11.025, 5.026], [9.672, 11.079, 8.28], [13.91, 9.082, 3.805], [5.079, 14.136, 9.793], [6.373, 4.771, 13.913], [13.603, 5.794, 11.657], [9.382, 3.981, 6.178], [4.2, 10.94, 12.131], [13.905, 12.525, 6.725], [9.621, 6.706, 9.326]], "Si": [[0.326, 5.237, 4.673], [1.305, 3.161, 5.196], [8.488, 12.373, 6.278], [4.139, 1.783, 0.416], [1.108, 6.696, 6.335], [5.251, 0.949, 11.802], [13.518, 13.706, 11.651], [7.941, 2.893, 8.154], [4.246, 4.139, 0.394], [3.188, 7.238, 13.932], [2.482, 4.981, 14.108], [0.247, 5.638, 8.2], [6.739, 13.928, 14.657], [8.932, 14.64, 6.534], [0.68, 8.964, 5.826]], "Te": [[13.104, 11.376, 10.855], [2.634, 12.941, 10.819], [3.878, 8.452, 1.125], [11.165, 9.352, 1.461], [0.995, 6.72, 10.333], [10.53, 7.469, 5.317], [7.82, 7.502, 0.865], [12.522, 13.107, 2.0], [12.461, 3.301, 2.325], [4.518, 12.739, 14.512], [1.143, 3.19, 7.786], [12.73, 5.608, 7.957], [0.444, 10.769, 2.113], [3.993, 8.935, 9.714], [7.313, 4.864, 4.451], [5.261, 7.06, 12.494], [2.283, 14.128, 7.118], [11.718, 7.797, 11.052], [5.387, 2.734, 7.863], [8.461, 0.456, 8.891], [14.777, 1.156, 4.678], [5.965, 12.081, 6.662], [0.065, 10.18, 8.051], [1.348, 8.793, 13.165], [8.923, 4.036, 10.258], [7.53, 0.494, 12.822], [14.547, 0.232, 9.878], [14.794, 13.58, 13.792], [10.923, 5.573, 14.13], [14.157, 2.79, 13.15], [7.545, 0.7, 4.739], [2.391, 1.111, 2.206], [11.389, 14.854, 5.907], [6.949, 6.439, 7.607], [8.271, 8.457, 11.07], [6.215, 0.722, 1.496], [11.166, 14.726, 12.008]]}}, "run_times": ["melt and quench on a learned NEP in LAMMPS, and an anneal on PET-MAD-S 1.6, 6 runs (100 atoms): 631 to 1,046 s each on 4 vCPUs (AMD EPYC, Intel Xeon).", "r²SCAN+rVV10 relaxation in VASP, 6 runs (100 atoms): 631 to 1,108 s each on 16 vCPUs (AMD EPYC, Intel Xeon).", "r²SCAN response to a field in VASP (100 atoms): 2,488 s on 16 vCPUs (AMD EPYC).", "r²SCAN+rVV10 force constants in VASP (100 atoms): 532 s on 16 vCPUs (AMD EPYC).", "r²SCAN+rVV10 elastic constants in VASP, 6 runs (100 atoms): 761 to 1,614 s each on 16 vCPUs (AMD EPYC, Intel Xeon).", "HSE06 levels in VASP, 4 runs (100 atoms): 135 to 379 s each on 16 vCPUs (AMD EPYC, Intel Xeon).", "r²SCAN optical spectrum in VASP, 4 runs (100 atoms): 404 to 729 s each on 16 vCPUs (AMD EPYC, Intel Xeon).", "r²SCAN response to a field in VASP, with no result, 3 runs: 63 to 10,482 s each on 16 vCPUs (AMD EPYC, Intel Xeon)."]}